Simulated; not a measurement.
{"formula": "RaErAgTe3", "space_group": "Cmcm", "property": "relaxed structure and formation energy", "method": {"name": "r²SCAN+rVV10", "program": "our DFT code", "known_error": "On compounds with a large volume per atom in our tests, it missed measured formation enthalpies by 0.06 eV per atom and volumes by 1.7% on average."}, "notes": ["DFT took every step of the relaxation. No distortion of lower symmetry was looked for, except any that an order of spins or orbitals brings, so the crystal may be unstable against one.", "The values with spin–orbit coupling rest on a further run, with no atom moved. All the others leave it out. In our tests on six compounds, our DFT code and VASP differed by 0.01 eV per atom on average in the coupling's effect on the formation energy.", "The hull is built from a list of measured and predicted phases of these elements, in the same method. Most of those were relaxed by a learned potential and then loosely by DFT, which in a few left the potential's cell as it was.", "A label such as Te1 counts that element's sites, in the structure's order.", "Our list of phases has no other structure of this formula, so none was compared.", "Nearly all the compounds of Ra from which the hull is built are copies of like elements' compounds, so a missing competing phase is likelier than usual.", "Er is calculated as trivalent, with its 4f electrons held in the core, so their moment and levels are left out. Its PAW file is pslibrary's, regenerated with an added f projector that was set by agreement with VASP.", "Holding 4f in the core leaves false steps in formation energy from one lanthanide to the next. The energy above the hull mostly cancels these steps. A frozen 4f shell overstates the lanthanides' contraction. In our r²SCAN tests against measured cells, insulators' volumes were typically 2% too large with Pr or Nd and 1 to 2% too small with Dy to Tm, against 0.5% too large with Y, La or Lu.", "Radium has no stable isotope, so this crystal is radioactive.", "r²SCAN+rVV10 puts Cu's and Ag's filled d levels too high, so such a compound's gap is typically 0.6 to 1.1 eV too narrow, and can close.", "With spin–orbit coupling a gap in r²SCAN+rVV10 is usually too narrow, so it needn't be nearer the real one than the gap without.", "Its values with spin–orbit coupling are our DFT code's without it, plus the changes that VASP finds in r²SCAN, since our DFT code can't add it with our PAW files that hold 4f electrons in the core."], "values": {"formation_energy_eV_per_atom": -1.443, "energy_above_hull_meV_per_atom": 0, "band_gap_eV": 1.06, "gap_is_direct": false, "least_direct_gap_eV": 1.39, "density_g_per_cm3": 7.49, "volume_Å3_per_atom": 32.65, "magnetic_order_without_4f_moments": "none", "formation_energy_with_spin_orbit_eV_per_atom": -1.427, "band_gap_with_spin_orbit_eV": 0.8, "least_direct_gap_with_spin_orbit_eV": 1.16, "dimensions_of_bonding": 3, "is_polar": false, "nearest_neighbours_Å": {"Ag–Te": 2.78, "Er–Te": 3.07, "Ra–Te": 3.55}, "neighbours": {"Ag": "4 Te (2 at 2.78 and 2 at 2.79 Å) [AgTe₄ tetrahedron]", "Ra": "8 Te (2 at 3.55, 4 at 3.65 and 2 at 3.83 Å)", "Er": "6 Te (2 at 3.07 and 4 at 3.10 Å) [ErTe₆ octahedron, angles 85 to 95°]", "Te1": "2 Ag at 2.79 Å, 2 Er at 3.07 Å and 2 Ra at 3.55 Å", "Te2": "1 Ag at 2.78 Å, 2 Er at 3.10 Å and 3 Ra (2 at 3.65 and 1 at 3.83 Å)"}, "shortest_distances_of_other_pairs_Å": {"Ag–Er": 3.68, "Ag–Ra": 3.93}, "lowest_mixture_of_other_formulas": [{"formula": "RaEr2Te4", "space_group": "Pnma", "share_of_atoms": 0.583, "formation_energy_eV_per_atom": -1.792, "structure_is_by_analogy": true}, {"formula": "RaAg2Te2", "space_group": "Pnma", "share_of_atoms": 0.417, "formation_energy_eV_per_atom": -0.886, "structure_is_by_analogy": true}], "energy_above_that_mixture_meV_per_atom": -28}, "structure": {"cell": {"a": 4.52, "b": 15.19, "c": 11.413}, "sites": [["Ag", "4c", 0, 0.4658, 0.25], ["Ra", "4c", 0, 0.7539, 0.25], ["Er", "4a", 0, 0, 0], ["Te", "4c", 0, 0.074, 0.25], ["Te", "8f", 0, 0.3647, 0.0466]], "relaxed_in": "r²SCAN+rVV10", "before_relaxation": {"source": "a guess, made by putting other elements into another crystal's structure, with its cell estimated from like compounds, by learned potentials and a fit to DFT's volumes", "space_group": "Cmcm", "cell": {"a": 4.597, "b": 15.354, "c": 11.578}, "sites": [["Ag", "4c", 0, 0.4688, 0.25], ["Ra", "4c", 0, 0.7574, 0.25], ["Er", "4a", 0, 0, 0], ["Te", "4c", 0, 0.0795, 0.25], ["Te", "8f", 0, 0.3632, 0.0493]]}}, "notes_on_the_results": {"notes": ["Through its 4 Te, Ag shares edges with 3 Ra and 4 Er, and corners with 2 Ag (Ag–Te–Ag 108°) and 4 Ra. Through its 8 Te, Ra shares faces with 2 Ra, edges with 3 Ag, 4 Ra and 6 Er, and corners with 4 Ag and 4 Er. Through its 6 Te, Er shares edges with 4 Ag, 6 Ra and 2 Er, and corners with 4 Ra and 2 Er (Er–Te–Er 137°).", "The formation energy is relative to fcc Ag, bcc Ra, hcp Er (taken without spin, though weak 5d moments would lower that metal by about 20 meV per atom in r²SCAN with 4f frozen) and trigonal Te.", "The relaxed crystal is itself among the listed phases, one built by analogy with a form of BaYAgTe₃.", "No moments survive from a start with parallel spins.", "The band gap is indirect, from Γ to the zone-boundary point k = (0, 1, 0). The least direct gap lies at the zone-boundary point k = (0, 1, 0). Here k is in the reciprocal axes of the conventional cell.", "In VASP's r²SCAN, the gap with spin–orbit coupling is 0.84 eV, against 1.09 eV without it. Its band edges weren't searched for again with spin–orbit coupling, so its gap with that may be too wide."]}, "run_times": {"relaxation_and_ground_state": ["Our DFT code, r²SCAN+rVV10 single point, 2 runs (12 atoms): 31 s (120 k-points) and 60 s (24 k-points, spin-polarised) on 4 vCPUs (AMD EPYC).", "Our DFT code, r²SCAN+rVV10 relaxation (12 atoms, 24 k-points, 7 steps): 2.0 min on 4 vCPUs (AMD EPYC).", "Our DFT code, r²SCAN+rVV10 single point with band energies (12 atoms, 24 k-points, bands at 49 k-points): 16 s on 16 vCPUs (AMD EPYC).", "Our DFT code, r²SCAN+rVV10 single point with band energies (12 atoms, 24 k-points, bands at 8 k-points): 34 s on 4 vCPUs (AMD EPYC)."]}}